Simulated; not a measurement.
{"formula": "SrCu2GeSe4", "space_group": "Ama2", "property": "point defect", "of": {"defect": "Se vacancy", "site": ["Se", "4b", 0.25, 0.3934, 0.2587]}, "method": {"name": "HSE06 supercell at one k-point, with the atoms held where r²SCAN left them after a search in PBEsol, and corrected for its size", "program": "VASP 6.6.1, with our DFT code for the band gap and the permittivities, and pydefect 0.10.1 for the correction", "known_error": "Seven anion vacancies' levels were 0.5 eV from measured ones on average."}, "notes": ["VASP then ran HSE06 on one of the defect's structures and on the perfect cell, with the atoms held. Those are the states that were stable in r²SCAN or might become so, and the hybrid hasn't tested any other charge. The valence-band top is the perfect cell's highest level, moved by r²SCAN's step from its k-point to the true top, and the gap of 1.7 eV is HSE06's by our DFT code.", "The remaining notes are on the crystal's structure and ground state.", "r²SCAN puts Cu's and Ag's filled d levels too high, so such a compound's gap is typically 0.6 to 1.1 eV too narrow, and can close."], "caution": "Some of these results are doubtful; see the notes after them.", "structure": {"cell": {"a": 10.763, "b": 10.816, "c": 6.57}, "sites": [["Sr", "4a", 0, 0, 0], ["Cu", "8c", 0.1301, 0.2189, 0.4054], ["Ge", "4b", 0.25, 0.3536, 0.903], ["Se", "4b", 0.25, 0.0522, 0.2451], ["Se", "4b", 0.25, 0.3934, 0.2587], ["Se", "8c", 0.0765, 0.2471, 0.7589]], "relaxed_in": "r²SCAN", "starting_structure": "a calculated one from the Materials Project"}, "values": {"host_band_gap_eV": 1.7, "stable_charges": [0], "further_charges_may_be_stable": true, "transition_levels": []}, "ground_state": {"method": "r²SCAN", "program": "our DFT code", "energy_above_hull_meV_per_atom": 12, "magnetic_order": "none"}, "notes_on_the_results": {"notes": ["Charges from +2 to 0 were calculated, in a supercell of 48 atoms whose images lie 10.8 Å apart. There, at one mean-value k-point, away from Γ, VASP relaxed seven defect structures with PBEsol, and then, with r²SCAN, the best at each charge that the defect held. A relaxation stops, often at its first step in the second functional, once it is predicted to gain under 4 meV more in the first or 8 meV in the second, and that gain is counted. One that runs out of steps may have up to 50 meV left. The size correction (after Kumagai and Oba) uses a static permittivity of 11.5 to 12.7 by axis. Of three sites it is on the one that is lowest at a charge of +2, by 0.31 and 0.39 eV in PBEsol. Its other charges were started only there, and on another site its levels may differ.", "The defect seems to be neutral at every Fermi level, with no level found in the gap. No positive state was found to be stable in the gap. No negative state was found to be stable in the gap.", "Counting from the valence-band top, the study from r²SCAN's energies, in the same gap, has no level in the gap.", "At a charge of 0, its nearest Ge (at first 2.38 Å away) moves about 0.4 Å inwards, and its 2 nearest Cu (at first 2.48 Å away) move about 0.35 Å outwards.", "No run was made at a negative charge, since the search stops where PBEsol shows no level of the defect's own for more electrons, so such a state isn't ruled out.", "The study in r²SCAN has these doubts, which the hybrid hasn't tested. A separate search, for the crystal's doping limits, found this defect lower, with a formation energy at the valence-band top of 4.34 eV at a charge of −2, though perhaps on another site. So a stable charge or a level may be missing or wrong here."]}, "run_times": {"this_property": ["Our DFT code, r²SCAN single point (16 atoms, 32 k-points): 11 s on 4 vCPUs (Intel Xeon 6975P-C).", "Our DFT code, HSE06 single point with band energies (16 atoms, 63 k-points, bands at 3 k-points): 6.8 min on 16 vCPUs (Intel Xeon).", "Our DFT code, r²SCAN single point with band energies (16 atoms, 63 k-points, bands at 4 k-points): 29 s on 4 vCPUs (Intel Xeon).", "Our DFT code, r²SCAN DFPT Γ-point phonons, permittivity and Born charges with their ground state (16 atoms, 75 k-points, 320-point k-mesh for the density and further k-points of its own for the field's response): 8.2 min on 16 vCPUs (AMD EPYC).", "pydefect, finite-size charge corrections, 5 runs: 2 to 4 s each on 4 vCPUs (Intel Xeon), summing to 13 s.", "Its runs, timed or not, include those on the perfect crystal, and the semilocal search for the defect's structures."]}}